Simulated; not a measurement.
{"formula": "ZnWO4", "space_group": "P2/c", "property": "refractive index and optical absorption", "method": {"name": "r²SCAN by independent particles, moved to HSE06's gap, without excitons, local fields, phonons or spin–orbit coupling", "program": "dft", "known_error": "In our tests on 54 crystals with direct gaps over 1.2 eV, it missed the refractive index measured below the gap by 3% on average, while Abbe numbers were about a quarter too high, and absorption near the edge was often only half the measured."}, "notes": ["If p, d or f levels of W form a band edge, spin–orbit coupling mixes them, which can brighten a weak or forbidden transition, though not one that parity forbids, and can shrink the spread between polarisations.", "The onsets share the error of HSE06's gap. In our tests on 35 oxides of early transition metals to which it gave over 4 eV, HSE06's gap was always wider than the measured one, mostly an edge of absorption, by 1.0 eV on average.", "Coordinates of k are in the reciprocal axes of the conventional cell.", "The remaining notes are on the crystal's structure and ground state.", "In a wide-gap oxide of Ti, V, Nb, Ta, Mo or W, the gap in r²SCAN is typically 0 to 15% below the measured edge of absorption, by our tests."], "caution": "The crystal's structure or ground state is in some doubt; see the notes after the results.", "values": {"refractive_index_at_long_wavelengths": 2.22, "electronic_permittivity": 4.92, "refractive_index_at_589_nm": 2.29, "refractive_index_at_589_nm_by_polarisation": {"along b": 2.2, "at 30° from c": 2.3, "at 31° from a": 2.35}, "birefringence_at_long_wavelengths": 0.137, "birefringence_at_589_nm": 0.153, "abbe_number": 25, "onset_of_direct_absorption_at_1_per_μm_eV": 4.55, "onset_above_band_gap_eV": 0.14, "onset_of_direct_absorption_at_10_per_μm_eV": 4.93, "direct_absorption_at_589_nm_per_μm": 0, "efficiency_of_an_ideal_solar_cell_0.5_μm_thick_by_direct_absorption_percent": 0.0}, "measured": ["Measured: refractive index 2.2.", "Measured: refractive index 2.19 (single crystal, at 633 nm)."], "structure": {"cell": {"a": 4.675, "b": 5.725, "c": 4.912, "beta": 90.57}, "sites": [["Zn", "2e", 0, 0.1797, 0.25], ["W", "2f", 0.5, 0.683, 0.25], ["O", "4g", 0.2438, 0.124, 0.5969], ["O", "4g", 0.2832, 0.394, 0.0635]], "relaxed_in": "r²SCAN", "starting_structure": "a measured one from the Crystallography Open Database"}, "ground_state": {"method": "r²SCAN", "program": "dft", "energy_above_hull_meV_per_atom": 0, "magnetic_order": "none"}, "notes_on_the_results": {"notes": ["Every transition is moved up by 1.10 eV, which makes the least direct gap 4.44 eV, as in HSE06. The band gap in HSE06 is 4.41 eV, and without phonons nothing is absorbed between the two.", "The transition across r²SCAN's least direct gap, at the zone-boundary point k = (0, 0.5, 0), is weak: its Kane energy 2|p|²/m is 0.42 eV, as a mean over polarisations. The first transition at that point whose mean Kane energy is 1 eV or more lies 1.10 eV higher.", "Some polarisation reaches 1 per μm at 4.46 eV, and at 4.70 eV all of them do, a spread of 0.24 eV.", "Up to 11 eV, the mean ε₂, smoothed, has a peak of 9.6 at 5.9 eV.", "The remaining notes are on the crystal's structure and ground state.", "Learned potentials relaxed some other structures of this formula and put them higher, and DFT didn't calculate them, so one may still be lower."]}, "run_times": {"this_property": ["HSE06 single point with band energies (12 atoms, 48 k-points, bands at 5 k-points): 79 s on 16 vCPUs (Intel Xeon).", "r²SCAN single point with independent-particle optics, 2 runs (12 atoms, 120 k-points): 11 s (1 k-point for the optics, 29 empty bands) and 10 min (42 empty bands) on 4 vCPUs (Intel Xeon).", "Together these used 62 vCPU-minutes."]}}